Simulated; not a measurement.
{"material": "amorphous As₁₄Ge₁₁Se₄₈Te₂₇", "nominal_atomic_percent": {"As": 14.0, "Ge": 11.0, "Se": 48.0, "Te": 27.0}, "how_its_cells_were_made": "A learned potential (a NEP) cooled 6 melts of about 100 atoms (starting temperature 1200 K) at 0.7 K/ps, under 0.3 GPa, and another, PET-MAD, annealed them. VASP, in r²SCAN+rVV10 without spin, then relaxed each glass's atoms and volume at 0 K. The melts were cooled under a load, which was chosen to bring six trial glasses near their measured densities. So fast a quench leaves more disorder than a real glass has, and the composition may really crystallise or unmix.", "cell": "Number 6 of 6. One cell's values scatter about the glass's.", "atoms_in_the_cell": {"As": 14, "Ge": 11, "Se": 48, "Te": 27}, "structure": {"method": "A learned potential's quench, last relaxed in r²SCAN+rVV10 by our DFT code.", "cubic_cell_side_angstrom": 14.702, "positions_angstrom": {"As": [[2.15, 3.36, 1.31], [9.33, 11.23, 8.05], [3.47, 4.9, 6.55], [7.18, 3.97, 8.84], [6.61, 3.96, 5.62], [13.66, 4.75, 1.12], [3.6, 1.44, 3.69], [0.26, 12.23, 5.84], [9.56, 14.24, 7.36], [3.51, 0.27, 10.74], [3.74, 10.45, 8.7], [10.18, 4.12, 0.82], [11.31, 11.34, 13.68], [0.53, 13.59, 8.75]], "Ge": [[5.32, 10.23, 2.25], [4.44, 10.11, 5.12], [12.7, 9.35, 6.21], [10.31, 9.24, 1.42], [5.19, 4.96, 14.32], [7.33, 7.39, 0.86], [0.28, 0.43, 12.48], [9.89, 12.81, 11.24], [11.59, 7.4, 9.06], [8.73, 1.36, 10.36], [12.27, 11.43, 3.41]], "Se": [[8.09, 3.78, 3.71], [5.12, 13.27, 10.63], [6.66, 10.15, 4.22], [7.73, 0.89, 8.24], [3.99, 2.91, 14.49], [2.51, 14.39, 12.9], [4.05, 6.71, 13.21], [10.85, 12.83, 2.14], [0.17, 9.82, 5.41], [9.09, 7.48, 2.47], [6.8, 2.55, 2.22], [8.08, 11.94, 9.99], [12.31, 5.74, 7.52], [5.74, 5.88, 1.77], [10.42, 9.04, 13.76], [0.04, 6.34, 2.65], [13.43, 13.99, 13.86], [3.42, 9.1, 3.19], [11.79, 5.79, 0.05], [12.52, 9.32, 2.3], [1.95, 0.95, 1.94], [14.34, 0.64, 10.16], [12.12, 6.62, 11.26], [2.36, 1.27, 5.77], [4.23, 8.75, 7.07], [14.16, 12.83, 3.61], [5.33, 6.03, 5.51], [10.13, 0.71, 5.35], [6.41, 9.52, 0.29], [10.79, 0.26, 10.64], [11.18, 11.01, 5.46], [10.59, 2.12, 14.27], [1.66, 6.38, 6.06], [8.44, 4.79, 6.93], [8.24, 9.14, 7.55], [9.3, 12.7, 13.51], [7.2, 4.32, 13.27], [3.42, 3.85, 3.32], [11.76, 11.35, 11.31], [7.3, 0.86, 12.19], [12.64, 9.47, 8.58], [9.07, 3.74, 10.32], [0.23, 2.7, 13.25], [13.25, 12.81, 7.51], [9.11, 11.23, 1.99], [4.34, 12.36, 1.66], [1.38, 9.96, 8.9], [8.21, 12.54, 6.34]], "Te": [[0.68, 11.7, 10.57], [12.69, 1.18, 0.84], [6.27, 13.65, 0.59], [0.24, 6.47, 13.59], [4.75, 1.17, 6.92], [9.1, 7.91, 9.59], [3.5, 12.5, 5.15], [0.47, 4.45, 9.58], [2.07, 3.68, 11.78], [4.49, 13.17, 7.72], [11.83, 3.53, 2.83], [5.28, 2.19, 11.37], [11.8, 7.07, 5.37], [3.72, 11.36, 12.42], [12.65, 4.21, 10.55], [14.58, 9.31, 13.12], [10.99, 2.78, 6.56], [4.77, 9.31, 10.87], [13.72, 2.17, 6.77], [2.4, 6.61, 0.56], [0.13, 4.67, 4.7], [6.18, 6.3, 9.59], [8.23, 6.67, 13.22], [3.53, 5.77, 9.1], [1.98, 10.31, 14.48], [14.43, 1.56, 4.17], [7.66, 0.11, 2.61]]}}, "density": {"method": "The volume that VASP's r²SCAN+rVV10 gave after the learned potential's quench.", "known_error": "It was about 4% under the measured density in 32 chalcogenide glasses and films.", "g_per_cm3": 4.75}, "thermal_conductivity": {"method": "Calculated by the harmonic theory of Allen and Feldman, in r²SCAN+rVV10 without spin, by our plane-wave PAW DFT code. That relaxed the cell's atoms again at its volume, to 0.003 eV/Å, and found its force constants by perturbation theory, at 300 eV and Γ. They were interpolated to 4×4×4 wavevectors. The long-ranged forces of the Born charges are left out in this cell, where the filled and empty levels at that k-point, which may be a defect's, lie within 0.5 eV, and the levels there are smeared by 0.05 eV. A mode's diffusivity sums its couplings to the others by the heat flux, and we gave that sum's delta function a Gaussian's standard deviation of 0.34 meV, which is four spacings of the lower half of the modes. The modes have Bose–Einstein statistics, and the structure is frozen at every temperature. Anharmonicity, the long free paths of sound waves, any electrons' heat and a film's interfaces are left out.", "known_error": "It usually reads low, and it failed its check on changes. For about 35 chalcogenide glasses and films at room temperature, it gave a median of about 0.75 of the measured value, and 0.6 to 1.15 for eight in ten. Most bulk selenides read about 0.7, as did Ge₂Sb₂Te₅, the best-measured film, while one laboratory's films and two Te-rich glasses mostly read high. It followed the changes among bulk Ge–Ga–Se glasses, but among like tellurides it did worse than assuming none. Other temperatures are unchecked, and many such glasses soften or crystallise below 600 K.", "cautions": ["Some of these results are doubtful; see the notes after them."], "at_300_k_w_per_m_k": 0.122, "along_x_y_and_z_at_300_k_w_per_m_k": [0.118, 0.128, 0.121], "by_temperature_w_per_m_k": {"100 K": 0.114, "150 K": 0.119, "200 K": 0.121, "250 K": 0.122, "300 K": 0.122, "400 K": 0.123, "500 K": 0.123, "600 K": 0.123}, "notes_on_the_results": {"cautions": ["In this cell, some interpolated modes away from Γ are imaginary, and are left out."]}}, "run_times": ["r²SCAN+rVV10 relaxation, perturbation theory and Allen–Feldman sums in our DFT code (100 atoms): 1,067 s on 16 vCPUs (AMD EPYC)."]}